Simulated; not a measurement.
{"formula": "BaLaCuTeSe2", "space_group": "Pnma", "property": "orbital make-up of the electronic states", "method": {"name": "r²SCAN+rVV10, with Löwdin's projections of the states", "program": "our DFT code", "known_error": "In our tests on 61 crystals, our DFT code and VASP agreed within 0.05 eV on a centre and 1 point on a share nine times in ten, but another choice of orbitals often changes a share by 10 to 60% of itself, and typically moves a centre by 0.1 eV, or by 0.3 for an early metal's d and 0.7 for a metal's p."}, "notes": ["Our DFT code projects the states on free atoms' orbitals, made orthogonal by Löwdin's method, and our own script averages over energy, so counts and shares are approximate.", "A shell's centre is the mean energy of the middle 80% of its filled states, over all its element's atoms, and its marks are the means around their 10% and 90% points. Its count includes its share of the bonds, so a formally empty shell has one too.", "Energies are from the valence-band top, and states are counted down to −12 eV, or −17 for Ba 5p, La 5d, Te 5s, Te 5p and Se 4p. A shell may have gaps between its marks, so its centre is a mean and needn't be a level. Weight in a distant band can pull a mark far out, and the centre too.", "The shares of the highest filled and the lowest empty state are means over any states that are degenerate with them. Those within 0.3 eV can differ, since a flatter band nearby can outweigh that state.", "The rest of the states lies in shells that aren't named, such as most elements' outer s, or in no orbital, as between the atoms. Most metals' empty p shells aren't projected on, so their neighbours' counts and shares take in part of that weight.", "The empty d shell of Ba is projected on for the shares, and not for the counts.", "The d shells of Ba and La are wide enough to take in part of the neighbours' states, so their weight in the filled states can be too high.", "The f shell of La is empty in the free atom, so its count is mixed in from other states, and its weight in the filled states depends much on the projection.", "r²SCAN puts the empty f levels of La too low, so their share of the lowest empty states can be too high.", "These states are calculated without spin–orbit coupling, which would split Ba 5p, Se 4p and Te 5p.", "The remaining notes are on the crystal's structure and ground state.", "r²SCAN+rVV10 puts Cu's and Ag's filled d levels too high, so such a compound's gap is typically 0.6 to 1.1 eV too narrow, and can close."], "values": {"filled_shells": {"Ba 5p": {"electrons_per_atom": 6.0, "centre_eV": -13.09, "lower_mark_eV": -13.6, "upper_mark_eV": -12.0}, "La 5d": {"electrons_per_atom": 1.8, "centre_eV": null, "lower_mark_eV": null, "upper_mark_eV": -1.1}, "La 4f": {"electrons_per_atom": 0.2, "centre_eV": -1.52, "lower_mark_eV": -3.3, "upper_mark_eV": -0.4}, "Cu 3d": {"electrons_per_atom": 9.8, "centre_eV": -1.85, "lower_mark_eV": -3.1, "upper_mark_eV": -0.7}, "Te 5s": {"electrons_per_atom": 1.7, "centre_eV": -10.46, "lower_mark_eV": -11.1, "upper_mark_eV": -9.5}, "Te 5p": {"electrons_per_atom": 4.9, "centre_eV": -2.11, "lower_mark_eV": -3.7, "upper_mark_eV": -0.6}, "Se 4p": {"electrons_per_atom": 4.9, "centre_eV": -2.74, "lower_mark_eV": -4.2, "upper_mark_eV": -0.8}}, "shares_within_0.3_eV_of_the_valence_band_top_percent": {"Se 4p": 33, "Cu 3d": 33, "Te 5p": 21, "Ba 5d": 4, "La 5d": 3, "La 4f": 2, "the rest": 3}, "shares_within_0.3_eV_of_the_conduction_band_bottom_percent": {"La 5d": 44, "Ba 5d": 33, "Se 4p": 5, "La 4f": 4, "Cu 3d": 3, "Te 5p": 2, "the rest": 8}, "shares_of_the_highest_filled_state_percent": {"Te 5p": 32, "Se 4p": 32, "Cu 3d": 26, "La 5d": 4, "Ba 5d": 2, "La 4f": 2, "the rest": 3}, "shares_of_the_lowest_empty_state_percent": {"La 5d": 40, "Ba 5d": 38, "Cu 3d": 5, "Se 4p": 5, "La 4f": 2, "Te 5p": 1, "the rest": 9}}, "structure": {"cell": {"a": 12.008, "b": 4.499, "c": 12.391}, "sites": [["Ba", "4c", 0.2023, 0.25, 0.0086], ["La", "4c", 0.0127, 0.25, 0.6795], ["Cu", "4c", 0.2478, 0.25, 0.2925], ["Te", "4c", 0.452, 0.25, 0.3604], ["Se", "4c", 0.1058, 0.25, 0.4394], ["Se", "4c", 0.2746, 0.25, 0.7054]], "relaxed_in": "r²SCAN+rVV10", "starting_structure": "a calculated one from the Open Quantum Materials Database"}, "ground_state": {"method": "r²SCAN+rVV10", "program": "our DFT code", "energy_above_hull_meV_per_atom": 26, "magnetic_order": "none"}, "notes_on_the_results": {"notes": ["Part of La 5d lies far down, among the s bands, which pull its lower mark down to −10.6 eV, and can pull its centre too, which comes out at −3.31 eV, so neither is given as a value.", "The highest energy at which Ba 5p holds most of the states is −12.71 eV, with no empty range between that and the next filled states."]}, "run_times": {"this_property": ["Our DFT code, r²SCAN+rVV10 single point with density of states, 2 runs (24 atoms, 54 k-points, 325-point k-mesh for the density of states): 3.5 to 3.9 min each on 16 vCPUs (Intel Xeon).", "Of these, the runs added for the analysis of the shells (methods run: r²SCAN+rVV10) used 57 vCPU-minutes.", "Of these, the runs added for the analysis of the band edges (methods run: r²SCAN+rVV10) used 62 vCPU-minutes.", "A calculation may also rest on runs that weren't added for it."]}}